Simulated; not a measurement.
{"property": "hyperfine couplings of a paramagnetic defect, as ESR and ENDOR would see them", "host": "α-quartz SiO₂", "formula": "SiO2", "defect": "N on a site of O next to N on a site of O", "symbol": "N_O–N_O", "charge": 1, "spin_S": "1/2", "method": "Every coupling is calculated by DFT, and not measured, in the plane-wave PAW program VASP 6.6.1 (a patched build), with the tensors as in Szász, Hornos, Marsman and Gali (Phys. Rev. B 88, 075202). Each is under its method's name: the screened hybrid HSE06; DD-PBE0, an unscreened hybrid with a share of 1/ε∞ = 0.417 of exact exchange (with ε∞ from r²SCAN in our DFT code); the meta-GGA r²SCAN; or the GGA PBEsol. With less exact exchange a trapped carrier tends to spread further. The cell has 144 sites, on r²SCAN's lattice from our DFT code, with the Γ point alone, a cutoff of 400 eV and the PAW files N, O and Si_GW. The starting structure and the spin came from an earlier search over sites, shapes and spins, in r²SCAN and HSE06 in our DFT code. HSE06 relaxed it at that spin, aiming at forces under 0.05 eV/Å. Each method was then made self-consistent at that one structure and spin, from HSE06's orbitals. The contact term includes VASP's perturbative term for the core's polarisation at N and O, which VASP finds with a GGA's potential in every method. It leaves out the frozen core's polarisation at Si. The calculation is scalar-relativistic, with no spin–orbit coupling, and so has no g shift and no orbital term. It has no vibrations either. Nuclear spins, moments and abundances are from EasySpin's table, after Stone (IAEA INDC(NDS)-0658 and 0650).", "lab_check": "For nuclei other than transition-metal guests' own, the method passed its check against 73 measured couplings of 45 centres: HSE06's median error in a coupling's size was 7%, with 65 within 30%. DD-PBE0's was 7%, r²SCAN's 10% and PBEsol's 19%. HSE06's median error in 16 measured quadrupole couplings' sizes was 8%, and 58 of 71 centres had the point group of their source's model. Signs weren't checked, and many of the measured values were read from abstracts or from others' tables. Another 8 measured centres have no finished calculation.", "known_error": "In tests in HSE06 on a few centres, the largest coupling of the atom with the most spin changed by up to 7% in a cell twice as large (5 centres, in SiC, AlN, Si₃N₄ and HfO₂), by up to 3% with a higher cutoff and finer grids (9 centres), and by under 1% when relaxed further (10). In the first two of those tests, weaker couplings changed by up to 11% and 6%. All of those were at the Γ point. For five more centres in smaller cells of InGaZnO₄, In₂O₃ and ZnO, three of them at a mean-value point, the higher cutoff and finer grids changed none by over 4%. In narrower gaps the spin reaches further, and the errors are larger: for Se⁺ in Si, in PBEsol, 512 sites on a mesh changed the nearest Si's coupling by about 20%, and a weaker one by over a factor of two. Each PAW file was tested on a few small radicals or free ions, against all-electron X2C in PySCF in the same functional, with the coupling's operator by our own code. Each isotope below has VASP's error in a for the worst test with s-like spin, and for the worst with pure p or d spin, whose a comes from polarisation alone, where there was such a test. Those errors are percentages of the all-electron HSE06 value, and a positive one lies on the side away from zero. With p or d spin, much of r²SCAN's and PBEsol's difference from HSE06 in a is this error in the core's treatment, so b and the atoms' spins compare the functionals more fairly. The field gradients weren't tested in that way. Quadrupole couplings of B, Zn, Ga, Ge and In may be somewhat off. Searching 61 defects again, with three times the random moves, found a lower state at 7 of their 183 stable charges (4%).", "definitions": "Couplings are for H = S·A·I, with the state's whole spin S, and include the sign of the isotope's magnetic moment. The isotropic part a is the contact term. The axial part b is half of the dipolar principal value of largest size, so an axial tensor has a + 2b along its axis and a − b across it. At g = 2, 28.0 MHz splits a line by 1 mT. Vzz is the electric field gradient's principal value of largest size, and η is |Vxx − Vyy|/|Vzz|. In the methods other than HSE06, b and Vzz are from the principal values whose axes lie nearest to HSE06's. An atom's spin is the net spin, in electrons, of all the space that is nearer to it than to any other atom, so a vacancy's is shared among its neighbours. The parts by angular momentum are those within its PAW sphere, which misses much of a diffuse orbital and can take in some of a neighbour's. Places are in Å from the defect's middle. They and the axes are in the Cartesian frame of the primitive cell below. A small v is a vacancy.", "structure_in_HSE06": {"in_words": "One N lies 0.65 Å from a 2-fold site of O, with 1 N at 1.38 Å and 2 Si at 1.81 to 1.87 Å. One N lies between the sites, with 1 N at 1.38 Å and 2 Si at 1.85 to 1.86 Å. A 2-fold site of O is empty, 2.75 Å from the N and 1.41 Å from the N. Those two atoms are 1.38 Å apart.", "atoms_as_element_x_y_z_spin": ["N -1.16 -0.46 0.57 0.46", "N -0.02 -0.09 -0.12 0.45", "Si -0.67 -1.21 2.14 0.00", "Si -0.17 1.08 -1.54 0.00", "Si 1.44 -1.14 0.37 0.01", "Si -2.95 -0.65 0.03 0.01", "O 1.16 1.65 -2.26 0.00"]}, "spin_on_all_atoms_by_element": {"HSE06": {"N": 0.91, "O": 0.07, "Si": 0.02}, "DD-PBE0": {"N": 0.93, "O": 0.05, "Si": 0.02}, "r²SCAN": {"N": 0.9, "O": 0.08, "Si": 0.02}, "PBEsol": {"N": 0.86, "O": 0.1, "Si": 0.03}}, "isotopes": {"¹⁴N": {"I": "1", "γ/2π_MHz/T": 3.078, "Q_barn": 0.02044, "natural_abundance_percent": 99.632, "tests_on_radicals": {"with s-like spin": {"all_electron_a_in_HSE06_MHz": 127, "VASP's_error_percent": {"HSE06": 2, "r²SCAN": 13, "PBEsol": 5}}, "with pure p spin": {"all_electron_a_in_HSE06_MHz": 26.2, "VASP's_error_percent": {"HSE06": 6, "r²SCAN": 67, "PBEsol": 22}}, "VASP's_error_in_b_in_HSE06_percent": 3}}, "²⁹Si": {"I": "1/2", "γ/2π_MHz/T": -8.465, "natural_abundance_percent": 4.6832, "tests_on_radicals": {"with s-like spin": {"all_electron_a_in_HSE06_MHz": -416, "VASP's_error_percent": {"HSE06": 1, "r²SCAN": -5, "PBEsol": 2}}, "with pure p spin": {"all_electron_a_in_HSE06_MHz": -145, "VASP's_error_percent": {"HSE06": 3, "r²SCAN": -15, "PBEsol": 8}}, "VASP's_error_in_b_in_HSE06_percent": -1}}, "¹⁷O": {"I": "5/2", "γ/2π_MHz/T": -5.774, "Q_barn": -0.0256, "natural_abundance_percent": 0.038, "tests_on_radicals": {"with s-like spin": {"all_electron_a_in_HSE06_MHz": -275, "VASP's_error_percent": {"HSE06": 3, "r²SCAN": 15, "PBEsol": 6}}, "with pure p spin": {"all_electron_a_in_HSE06_MHz": -58.8, "VASP's_error_percent": {"HSE06": 5, "r²SCAN": 69, "PBEsol": 19}}, "VASP's_error_in_b_in_HSE06_percent": 2}}}, "about_the_shells": "No symmetry was imposed on the runs. The approximate point group has those of the crystal's operations that keep the nearby atoms within 0.07 Å (0.2 Å in a flexible network, if its bonds match), and the main spins and their couplings within 15%, in HSE06 or on a mesh if one was run. Spins and tensors are averaged over it, since the supercell and its k-point often have less symmetry than the defect. Where they split like nuclei by more than that, the group found is too low. A shell is the nuclei of one element that lie about as far from the defect's middle and whose principal values match within about 5% of the largest, by symmetry or by chance. Its values are their mean, and its place, neighbours and axis are those of one of them. Only the defect's own atoms, those with the most spin and the most strongly coupled are given, and none that lies nearly as close to the defect's image in the next cell. The values are for one frozen structure, whose spin can be gathered on fewer atoms than ESR finds. A real centre that hops or tunnels between like distortions shows their average, and one on another of the host's sites may differ.", "approximate_point_group": "C1", "shells": [{"nucleus": "¹⁴N", "count": 1, "role": "the defect's own and the one with the most spin in HSE06", "place_Å": "-1.16 -0.46 0.57", "neighbours": "1 N at 1.38 Å and 2 Si at 1.81 to 1.87 Å", "spin_on_each_atom": {"HSE06": 0.458, "DD-PBE0": 0.469, "r²SCAN": 0.452, "PBEsol": 0.432}, "spin_in_its_sphere_in_HSE06": {"s": 0.013, "p": 0.305}, "isotropic_a_MHz": {"HSE06": 21.9, "DD-PBE0": 28.1, "r²SCAN": 31.9, "PBEsol": 12.2}, "core's_part_of_a_in_HSE06_MHz": -24.6, "axial_b_MHz": {"HSE06": 24.8, "DD-PBE0": 25.6, "r²SCAN": 24.9, "PBEsol": 22.7}, "principal_values_in_HSE06_MHz": [71.6, -3.14, -2.66], "axis_of_b_in_HSE06": "-0.03 0.87 0.49", "quadrupole_coupling_eQVzz/h_MHz": {"HSE06": 3.88, "DD-PBE0": 3.88, "r²SCAN": 4.0, "PBEsol": 3.82}, "η_in_HSE06": 0.5}, {"nucleus": "¹⁴N", "count": 1, "role": "the defect's own", "place_Å": "-0.02 -0.09 -0.12", "from_the_nearest_atom_with_the_most_spin_Å": 1.38, "neighbours": "1 N at 1.38 Å and 2 Si at 1.85 to 1.86 Å", "spin_on_each_atom": {"HSE06": 0.452, "DD-PBE0": 0.462, "r²SCAN": 0.447, "PBEsol": 0.429}, "spin_in_its_sphere_in_HSE06": {"s": 0.013, "p": 0.301}, "isotropic_a_MHz": {"HSE06": 21.6, "DD-PBE0": 27.9, "r²SCAN": 31.3, "PBEsol": 11.9}, "core's_part_of_a_in_HSE06_MHz": -24.3, "axial_b_MHz": {"HSE06": 24.6, "DD-PBE0": 25.3, "r²SCAN": 24.6, "PBEsol": 22.6}, "principal_values_in_HSE06_MHz": [70.8, -3.24, -2.69], "axis_of_b_in_HSE06": "0.11 0.77 0.63", "quadrupole_coupling_eQVzz/h_MHz": {"HSE06": 3.9, "DD-PBE0": 3.92, "r²SCAN": 4.02, "PBEsol": 3.8}, "η_in_HSE06": 0.32}, {"nucleus": "²⁹Si", "count": 1, "place_Å": "-0.17 1.08 -1.54", "from_the_nearest_atom_with_the_most_spin_Å": 2.79, "neighbours": "3 O at 1.59 to 1.62 Å and 1 N at 1.85 Å", "spin_on_each_atom": {"HSE06": 0.003, "DD-PBE0": 0.002, "r²SCAN": 0.002, "PBEsol": 0.005}, "spin_in_its_sphere_in_HSE06": {"s": -0.002, "p": -0.004, "d": 0.002}, "isotropic_a_MHz": {"HSE06": 17.1, "DD-PBE0": 19.7, "r²SCAN": 19.2, "PBEsol": 14.2}, "axial_b_MHz": {"HSE06": 0.51, "DD-PBE0": 0.58, "r²SCAN": 0.55, "PBEsol": 0.46}, "principal_values_in_HSE06_MHz": [18.2, 17.0, 16.2], "axis_of_b_in_HSE06": "-0.58 0.80 -0.16"}, {"nucleus": "¹⁷O", "count": 1, "place_Å": "1.71 -2.02 -0.93", "from_the_nearest_atom_with_the_most_spin_Å": 3.59, "neighbours": "2 Si at 1.59 to 1.64 Å", "spin_on_each_atom": {"HSE06": 0.012, "DD-PBE0": 0.011, "r²SCAN": 0.014, "PBEsol": 0.016}, "spin_in_its_sphere_in_HSE06": {"s": 0.002, "p": 0.008}, "isotropic_a_MHz": {"HSE06": -13.6, "DD-PBE0": -12.8, "r²SCAN": -15.5, "PBEsol": -15.1}, "core's_part_of_a_in_HSE06_MHz": 1.2, "axial_b_MHz": {"HSE06": -2.03, "DD-PBE0": -1.85, "r²SCAN": -2.34, "PBEsol": -2.45}, "principal_values_in_HSE06_MHz": [-17.6, -11.6, -11.4], "axis_of_b_in_HSE06": "0.82 -0.58 0.03", "quadrupole_coupling_eQVzz/h_MHz": {"HSE06": -5.59, "DD-PBE0": -5.7, "r²SCAN": -5.32, "PBEsol": -5.28}, "η_in_HSE06": 0.23}, {"nucleus": "²⁹Si", "count": 1, "place_Å": "-0.67 -1.21 2.14", "from_the_nearest_atom_with_the_most_spin_Å": 1.81, "neighbours": "3 O at 1.58 to 1.61 Å and 1 N at 1.81 Å", "spin_on_each_atom": {"HSE06": 0.005, "DD-PBE0": 0.003, "r²SCAN": 0.004, "PBEsol": 0.007}, "spin_in_its_sphere_in_HSE06": {"s": -0.002, "p": -0.003, "d": 0.003}, "isotropic_a_MHz": {"HSE06": 13.3, "DD-PBE0": 15.7, "r²SCAN": 14.6, "PBEsol": 10.4}, "axial_b_MHz": {"HSE06": -0.64, "DD-PBE0": -0.62, "r²SCAN": -0.64, "PBEsol": -0.67}, "principal_values_in_HSE06_MHz": [14.3, 13.5, 12.0], "axis_of_b_in_HSE06": "-0.01 0.94 -0.35"}, {"nucleus": "²⁹Si", "count": 1, "place_Å": "-2.95 -0.65 0.03", "from_the_nearest_atom_with_the_most_spin_Å": 1.87, "neighbours": "3 O at 1.59 to 1.62 Å and 1 N at 1.87 Å", "spin_on_each_atom": {"HSE06": 0.007, "DD-PBE0": 0.006, "r²SCAN": 0.006, "PBEsol": 0.01}, "spin_in_its_sphere_in_HSE06": {"s": -0.001, "p": -0.001, "d": 0.003}, "isotropic_a_MHz": {"HSE06": 11.6, "DD-PBE0": 14.4, "r²SCAN": 13.0, "PBEsol": 7.96}, "axial_b_MHz": {"HSE06": -1.53, "DD-PBE0": -1.45, "r²SCAN": -1.49, "PBEsol": -1.61}, "principal_values_in_HSE06_MHz": [13.6, 12.6, 8.51], "axis_of_b_in_HSE06": "0.91 -0.41 0.07"}, {"nucleus": "¹⁷O", "count": 1, "place_Å": "-2.92 -1.91 -0.95", "from_the_nearest_atom_with_the_most_spin_Å": 2.74, "neighbours": "2 Si at 1.60 to 1.62 Å", "spin_on_each_atom": {"HSE06": 0.02, "DD-PBE0": 0.017, "r²SCAN": 0.024, "PBEsol": 0.027}, "spin_in_its_sphere_in_HSE06": {"s": 0.001, "p": 0.017}, "isotropic_a_MHz": {"HSE06": -3.93, "DD-PBE0": -4.39, "r²SCAN": -5.13, "PBEsol": -3.1}, "core's_part_of_a_in_HSE06_MHz": 2.95, "axial_b_MHz": {"HSE06": -3.86, "DD-PBE0": -3.48, "r²SCAN": -4.51, "PBEsol": -4.73}, "principal_values_in_HSE06_MHz": [-11.7, -0.1, -0.03], "axis_of_b_in_HSE06": "0.76 0.31 0.56", "quadrupole_coupling_eQVzz/h_MHz": {"HSE06": -5.42, "DD-PBE0": -5.53, "r²SCAN": -5.13, "PBEsol": -5.09}, "η_in_HSE06": 0.27}, {"nucleus": "¹⁷O", "count": 1, "place_Å": "-0.58 -0.03 3.20", "from_the_nearest_atom_with_the_most_spin_Å": 2.74, "neighbours": "2 Si at 1.59 to 1.63 Å", "spin_on_each_atom": {"HSE06": 0.011, "DD-PBE0": 0.009, "r²SCAN": 0.014, "PBEsol": 0.017}, "spin_in_its_sphere_in_HSE06": {"s": 0.001, "p": 0.009}, "isotropic_a_MHz": {"HSE06": -5.51, "DD-PBE0": -5.4, "r²SCAN": -6.56, "PBEsol": -5.52}, "core's_part_of_a_in_HSE06_MHz": 1.51, "axial_b_MHz": {"HSE06": -2.18, "DD-PBE0": -1.91, "r²SCAN": -2.64, "PBEsol": -2.84}, "principal_values_in_HSE06_MHz": [-9.87, -3.42, -3.23], "axis_of_b_in_HSE06": "0.38 -0.18 0.91", "quadrupole_coupling_eQVzz/h_MHz": {"HSE06": -5.39, "DD-PBE0": -5.5, "r²SCAN": -5.12, "PBEsol": -5.08}, "η_in_HSE06": 0.15}], "agreement_between_methods": {"about": "Each is against HSE06. The overlap is 1 − Σ|s − s′|/Σ(|s| + |s′|) over all atoms, and is 1 where their spins are the same. The counts and the mean are over the shells above that have a principal value of 5 MHz or more in HSE06, and the mean is of the changes' sizes, in the principal value whose axis lies nearest to that of HSE06's largest.", "DD-PBE0": {"overlap_of_the_atoms'_spins": 0.98, "shells_with_the_same_sign_of_a": "8 of 8", "same_strongest_shell": true, "mean_change_in_the_largest_principal_value_percent": 11}, "r²SCAN": {"overlap_of_the_atoms'_spins": 0.98, "shells_with_the_same_sign_of_a": "8 of 8", "same_strongest_shell": true, "mean_change_in_the_largest_principal_value_percent": 14}, "PBEsol": {"overlap_of_the_atoms'_spins": 0.95, "shells_with_the_same_sign_of_a": "8 of 8", "same_strongest_shell": true, "mean_change_in_the_largest_principal_value_percent": 17}}, "host_crystal": {"space_group": "P3_221", "primitive_cell_Å": ["4.9192 0.0000 0.0000", "-2.4596 4.2602 0.0000", "0.0000 0.0000 5.4160"], "supercell_matrix": [[-2, 1, 0], [-2, -3, 0], [2, 1, 2]], "nearest_image_Å": 13}, "run_times": ["a rough start in PBEsol or PBEsol+U, an HSE06 relaxation, and the couplings in HSE06 and then in the three other methods, in VASP (144 atoms): 3,739 s on 16 vCPUs (AMD EPYC)."]}